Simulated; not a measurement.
{"formula": "KTlTeO3", "space_group": "P-3", "property": "relaxed structure and formation energy", "method": {"name": "r²SCAN", "program": "our DFT code", "known_error": "On oxides and halides in our tests, it missed measured formation enthalpies by 0.07 eV per atom and volumes by 1% on average. Its competing phases and elements may have used any of our builds. Put on one zero, their energies agreed within 0.13 meV per atom in nine of ten, but about one magnetic run in fifty ended in another state."}, "notes": ["A learned potential took the relaxation's first steps, and DFT finished it. No distortion of lower symmetry was looked for, except any that an order of spins or orbitals brings, so the crystal may be unstable against one.", "The values with spin–orbit coupling rest on a further run, with no atom moved. All the others leave it out. In our tests on six compounds, our DFT code and VASP differed by 0.01 eV per atom on average in the coupling's effect on the formation energy.", "The hull is built from a list of measured and predicted phases of these elements, in the same method. Most of those were relaxed by a learned potential and then loosely by DFT, which in a few left the potential's cell as it was.", "Without spin–orbit coupling, which lowers free atoms of Tl, Pb, Bi and Po, the cohesive energy is too high.", "A label such as K1 counts that element's sites, in the structure's order.", "The formation energy is relative to bcc K, hcp Tl, trigonal Te and O₂ molecules.", "Our list of phases has no other structure of this formula, so none was compared.", "The gap in r²SCAN is typically 20 to 30% too narrow, by our tests."], "values": {"formation_energy_eV_per_atom": -1.288, "energy_above_hull_meV_per_atom": 26, "cohesive_energy_eV_per_atom": 3.58, "band_gap_eV": 2.79, "gap_is_direct": false, "least_direct_gap_eV": 3.07, "density_g_per_cm3": 5.58, "volume_Å3_per_atom": 20.77, "magnetic_order": "none", "formation_energy_with_spin_orbit_eV_per_atom": -1.251, "band_gap_with_spin_orbit_eV": 2.71, "least_direct_gap_with_spin_orbit_eV": 2.98, "dimensions_of_bonding": 3, "is_polar": false, "nearest_neighbours_Å": {"Te–O": 1.86, "K–O": 2.72, "Tl–O": 2.83}, "neighbours": {"K1": "6 O at 2.72 Å [KO₆ octahedron, angles 83 to 97°]", "K2": "6 O at 2.81 Å [KO₆ octahedron, angles 80 to 100°]", "Tl": "6 O (3 at 2.83 and 3 at 3.15 Å) and 2 Te at 3.52 and 3.71 Å [3 more O at 3.70 Å]", "Te": "3 O at 1.86 Å and 2 Tl at 3.52 and 3.71 Å", "O": "1 Te at 1.86 Å, 2 K at 2.72 and 2.81 Å and 2 Tl at 2.83 and 3.15 Å"}, "shortest_distances_of_other_pairs_Å": {"K–K": 3.61, "K–Tl": 3.76}, "lowest_mixture_of_other_formulas": [{"formula": "Tl2TeO3", "space_group": "Pban", "share_of_atoms": 0.5, "formation_energy_eV_per_atom": -0.992, "structure_is_from": "the Materials Project"}, {"formula": "K2TeO3", "space_group": "P2_1/c", "share_of_atoms": 0.5, "formation_energy_eV_per_atom": -1.638, "structure_is_by_analogy": true}], "energy_above_that_mixture_meV_per_atom": 26}, "structure": {"cell": {"a": 6.31, "c": 7.227}, "sites": [["K", "1a", 0, 0, 0], ["K", "1b", 0, 0, 0.5], ["Tl", "2d", "1/3", "2/3", 0.1295], ["Te", "2d", "1/3", "2/3", 0.6425], ["O", "6g", 0.1156, 0.3739, 0.7588]], "relaxed_in": "r²SCAN", "before_relaxation": {"source": "a calculated one, made by putting other elements into a structure from the Materials Project or the Crystallography Open Database and relaxing it with the learned potential PET-OMat", "space_group": "P-3", "cell": {"a": 6.47, "c": 7.285}, "sites": [["K", "1a", 0, 0, 0], ["K", "1b", 0, 0, 0.5], ["Tl", "2d", "1/3", "2/3", 0.1313], ["Te", "2d", "1/3", "2/3", 0.645], ["O", "6g", 0.1134, 0.3771, 0.7602]]}}, "notes_on_the_results": {"notes": ["Through its 6 O, Tl shares a face with 1 Te, edges with 3 Tl, and corners with 3 Te. Through its 3 O, Te shares a face with 1 Tl, and corners with 3 Tl. That count leaves out K.", "The K₂TeO₃ in the mixture lies 3 meV per atom below a measured form, which is in space group P-3 (COD 2107217).", "No moments survive from a start with parallel spins.", "The band gap is indirect, from Γ to K. The least direct gap lies at a point near k = (0.33, 0.24, 0). Here k is in the reciprocal axes of the conventional cell."]}, "run_times": {"relaxation_and_ground_state": ["The learned potential PET-MAD, first guess at the structure, which DFT may not use (12 atoms): 11 s on 4 vCPUs (AMD EPYC).", "Our DFT code, r²SCAN single point, 3 runs (12 atoms): from 8 s (24 k-points) to 15 s (4×4×4 k-mesh, spin-polarised) on 4 vCPUs (Intel Xeon), summing to 36 s.", "Our DFT code, r²SCAN relaxation (12 atoms, 4×4×4 k-mesh, 5 steps): 10 s on 16 vCPUs (Intel Xeon).", "Our DFT code, r²SCAN single point with band energies (12 atoms, 4×4×4 k-mesh, bands at 75 k-points): 4 s on 16 vCPUs (AMD EPYC).", "Our DFT code, r²SCAN single point with band energies (12 atoms, 4×4×4 k-mesh, bands at 46 k-points): 25 s on 4 vCPUs (Intel Xeon).", "Our DFT code, r²SCAN+SOC single point with band energies (12 atoms, 24 k-points, bands at 12 k-points): 10 s on 16 vCPUs (Intel Xeon).", "Together these used 11 vCPU-minutes."]}}